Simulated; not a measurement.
{"formula": "Fr2HgTe2", "space_group": "C2/m", "property": "electric field gradients and quadrupole couplings", "method": {"name": "r²SCAN+rVV10", "program": "dft", "known_error": "These runs use's own PAW data, which differ from the ground state's."}, "notes": ["The gradients are for atoms at rest. Vzz is the tensor's principal value of largest size. A coupling is the size of eQVzz/h, for the isotope's tabulated quadrupole moment Q (Stone, IAEA, INDC(NDS)-0833, 2021).", "Spin–orbit coupling is left out, which can move the gradients at and beside Hg and Te. In our tests it moved some heavy elements' by next to nothing, and Bi's in Bi₂Se₃ by over half.", "We haven't compared a gradient at Fr and Hg with measurement, so the known error doesn't cover it.", "The remaining notes are on the crystal's structure and ground state.", "Nearly all the compounds of Fr from which the hull is built are copies of like elements' compounds, so a missing competing phase is likelier than usual.", "The gap in r²SCAN+rVV10 is typically 20 to 30% too narrow, by our tests.", "With spin–orbit coupling a gap in r²SCAN+rVV10 is usually too narrow, so it needn't be nearer the real one than the gap without."], "caution": "The crystal's structure or ground state is in some doubt; see the notes after the results.", "structure": {"cell": {"a": 16.404, "b": 6.278, "c": 4.893, "beta": 105.68}, "sites": [["Fr", "4i", 0.3448, 0, 0.0953], ["Hg", "2a", 0, 0, 0], ["Te", "4i", 0.1422, 0, 0.4034]], "relaxed_in": "r²SCAN+rVV10", "starting_structure": "a guess, made by putting other elements into another crystal's structure, with its cell estimated from like compounds, by learned potentials and a fit to DFT's volumes"}, "values": {"sites": {"Fr": {"Vzz_1e21_V_per_m2": 20.2, "asymmetry": 0.31}, "Hg": {"Vzz_1e21_V_per_m2": -67.0, "asymmetry": 0.07, "Vzz_axis": "towards a neighbouring Te", "isotope": "201Hg", "quadrupole_coupling_size_MHz": 627, "highest_NQR_line_MHz": 314}, "Te": {"Vzz_1e21_V_per_m2": 51.5, "asymmetry": 0.16}}}, "ground_state": {"method": "r²SCAN+rVV10", "program": "dft", "energy_above_hull_meV_per_atom": 1, "magnetic_order": "none"}, "notes_on_the_results": {"notes": ["The remaining notes are on the crystal's structure and ground state.", "The crystal's relaxation moved far from the starting structure."]}, "run_times": {"this_property": ["r²SCAN+rVV10 single point with electric field gradients (5 atoms, 168 k-points): 34 s on 4 vCPUs (Intel Xeon)."]}}